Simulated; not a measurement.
{"subject": "Segregation of Sn to the coincidence interface of Rh(111) with β-Si3N4(0001)", "series": ["Guests at the coincidence interface of Rh(111) with β-Si3N4(0001), in which the guest changes", "Sn at the interfaces of Rh (fcc), in which the other material or the faces that meet changes"], "method": "Plane-wave PAW r²SCAN, at a cutoff of 510 eV, with no spin–orbit coupling, zero-point energy or entropy. The periodic cell has 293 sites and one guest for every 1.56 nm² of the interface, 13.4 Å from its images. Its size is fixed, and its second interface, whose atoms are held, is 10.7 Å away across the Rh. The learned potential PET-MAD proposed forms at the interface from 33 starts. r²SCAN relaxed 7 of those forms, mostly the likeliest to be lowest. The perfect crystal, in a cell of 108 sites, was searched likewise. The starts had the guest both on sites and in holes, and an atom that it replaces goes to the perfect crystal. A guest beside a vacancy wasn't tried, and a large one may lie lower there. Nor was it tried on the sites of the Si3N4 or inside that, where it may lie lower. Relaxations ran to 0.015 eV/Å, looser than the program's default, on 2 k-points with a Gaussian smearing of 0.25 eV. Each energy is a single point on 19 k-points, at a smearing of 0.15 eV, with a search for lower electronic states, extrapolated to no smearing. In those the program solves a few k-points and interpolates to the rest, which isn't its default, and the search's trials take a coarser mesh. The other cells' meshes are about as dense. The other methods are such single points on r²SCAN's lowest structures, scaled to their own volume of Rh: PBEsol (480 eV, lengths × 0.9943) and RPBE (480 eV, lengths × 1.0142). Neighbours are an element's atoms up to 1.25 times as far as its nearest. A segregation energy is a form's energy less that of the guest's lowest form in the perfect crystal, so a negative one means that the interface binds it. Whether the guest would dissolve or precipitate isn't tested.", "known_errors": "In our tests on 6 cases at interfaces, twice the area moved the lowest segregation energy by 0.04 eV on average (8% of the mean size, and at most 0.11 eV), and the change in the work of separation by 0.07 eV on average (8% of the mean size, and at most 0.18 eV). Harder searches on other potentials found a form over 0.05 eV lower, in the bulk or at the interface, in none of 20 random cases, and on the faces in 4 of 20. None of those tests had a compound wire or SiO2. ", "lab_check": "Too few measurements could be compared to pass or fail our segregation energies at interfaces. Against the only one, a loosely measured enthalpy at Al's interface with Al₂O₃, r²SCAN bound the guest too weakly, by 57% of the measured size.", "clean_interface": {"method": "r²SCAN", "surface_cells_of_wire_and_partner": [25, 3], "angle_between_their_shortest_lattice_vectors_deg": 30.0, "wire_strain_percent": 0, "partner_principal_strains_percent": [2.0, 2.0], "wire_thickness_A": 10.7, "partner_thickness_A": 12.0, "wire_atoms_in_a_full_layer": 25, "wire_atoms_added_at_the_interface": 0, "wires_outer_layers": [{"atoms": 25, "spacing_from_the_partners_first_layer_A": 1.95}], "pairs_across_the_interface": {"Rh-N": {"shortest_A": 2.08, "within_2.56_A": {"pairs_per_nm2": 11.5, "mean_A": 2.2}}, "Rh-Si": {"shortest_A": 2.26, "within_3.04_A": {"pairs_per_nm2": 19.2, "mean_A": 2.67}}}, "work_of_separation_J_m2": 2.5, "work_of_parting_one_layer_within_the_wire_J_m2": 3.88, "found_by": "learned potentials' searches over translations and the number of the wire's atoms, with the lowest forms relaxed in r²SCAN. The orientation and termination were chosen, and the interface was kept sharp."}, "in_the_perfect_crystal": [{"form": "in place of Rh", "r²SCAN": {"site_without_the_guest": {"neighbours": "12 Rh at a mean 2.69 Å", "Voronoi_volume_A3": 13.7}, "guest_to_neighbours_A": {"Rh": [2.73, 2.73, 2.73, 2.73, 2.73, 2.73, 2.73, 2.73, 2.73, 2.73, 2.73, 2.73]}, "guest_Voronoi_volume_A3": 14.4, "largest_move_of_the_host_A": 0.04, "guest_Bader_charge_e": 0.91}}], "at_the_interface": [{"form": "in place of Rh, 1.1 Å from the plane", "such_places_per_nm2": 0.64, "r²SCAN": {"site_without_the_guest": {"neighbours": "9 Rh at a mean 2.64 Å and 4 N at a mean 3.22 Å", "Voronoi_volume_A3": 15.1}, "guest_to_neighbours_A": {"Rh": [2.56, 2.56, 2.57, 2.73, 2.74, 2.74, 2.81, 2.81, 2.81], "N": [3.19, 3.19, 3.19, 3.2]}, "guest_Voronoi_volume_A3": 15.8, "largest_move_of_the_host_A": 0.07, "guest_Bader_charge_e": 0.9, "segregation_energy_eV": -0.56}}, {"form": "in place of Rh, 0.9 Å from the plane", "such_places_per_nm2": 1.92, "r²SCAN": {"site_without_the_guest": {"neighbours": "1 N at a mean 2.08 Å and 9 Rh at a mean 2.71 Å", "Voronoi_volume_A3": 14.3}, "guest_to_neighbours_A": {"N": [2.14], "Rh": [2.67, 2.69, 2.7, 2.7, 2.75, 2.9, 2.91, 2.93, 2.93]}, "guest_Voronoi_volume_A3": 15.4, "largest_move_of_the_host_A": 0.17, "guest_Bader_charge_e": 1.09, "segregation_energy_eV": -0.52}}, {"form": "in place of Rh, 1.0 Å from the plane (the roomiest site)", "such_places_per_nm2": 1.92, "r²SCAN": {"site_without_the_guest": {"neighbours": "9 Rh at a mean 2.67 Å, 2 Si at a mean 3.23 Å and 5 N at a mean 3.43 Å", "Voronoi_volume_A3": 15.2}, "guest_to_neighbours_A": {"Rh": [2.65, 2.67, 2.71, 2.71, 2.73, 2.73, 2.75, 2.76, 2.76], "N": [3.06, 3.12, 3.58, 3.7], "Si": [3.12, 3.54]}, "guest_Voronoi_volume_A3": 16.0, "largest_move_of_the_host_A": 0.12, "guest_Bader_charge_e": 0.85, "segregation_energy_eV": -0.51}}, {"form": "in place of Rh, 3.2 Å from the plane", "such_places_per_nm2": 0.64, "r²SCAN": {"site_without_the_guest": {"neighbours": "12 Rh at a mean 2.69 Å", "Voronoi_volume_A3": 13.8}, "guest_to_neighbours_A": {"Rh": [2.72, 2.72, 2.72, 2.74, 2.75, 2.75, 2.75, 2.75, 2.75, 2.76, 2.76, 2.76]}, "guest_Voronoi_volume_A3": 14.6, "largest_move_of_the_host_A": 0.12, "guest_Bader_charge_e": 0.92, "segregation_energy_eV": -0.41}}, {"form": "in place of Rh, 3.2 Å from the plane", "such_places_per_nm2": 1.92, "r²SCAN": {"site_without_the_guest": {"neighbours": "12 Rh at a mean 2.70 Å", "Voronoi_volume_A3": 14.0}, "guest_to_neighbours_A": {"Rh": [2.7, 2.71, 2.72, 2.72, 2.73, 2.74, 2.75, 2.77, 2.78, 2.83, 2.83, 2.84]}, "guest_Voronoi_volume_A3": 14.8, "largest_move_of_the_host_A": 0.14, "guest_Bader_charge_e": 0.91, "segregation_energy_eV": -0.41}}, {"form": "in place of Rh, 0.8 Å from the plane", "such_places_per_nm2": 1.92, "r²SCAN": {"site_without_the_guest": {"neighbours": "1 N at a mean 2.11 Å and 9 Rh at a mean 2.72 Å", "Voronoi_volume_A3": 14.3}, "guest_to_neighbours_A": {"N": [2.21], "Rh": [2.61, 2.68, 2.7, 2.7, 2.74, 2.8, 2.85, 2.85, 2.85]}, "guest_Voronoi_volume_A3": 15.0, "largest_move_of_the_host_A": 0.11, "guest_Bader_charge_e": 1.08, "segregation_energy_eV": -0.23}}, {"form": "in place of Rh, 1.0 Å from the plane (the tightest site)", "such_places_per_nm2": 1.92, "r²SCAN": {"site_without_the_guest": {"neighbours": "1 N at a mean 2.08 Å, 1 Si at a mean 2.40 Å and 9 Rh at a mean 2.69 Å", "Voronoi_volume_A3": 12.8}, "guest_to_neighbours_A": {"N": [2.14], "Rh": [2.62, 2.65, 2.65, 2.69, 2.74, 2.79, 2.8, 2.82, 2.89], "Si": [2.65]}, "guest_Voronoi_volume_A3": 13.8, "largest_move_of_the_host_A": 0.2, "guest_Bader_charge_e": 1.09, "segregation_energy_eV": 0.43}}], "lowest_form": {"segregation_energy_eV": {"r²SCAN": -0.56, "PBEsol": -0.67, "RPBE": -0.56}, "agreement": "The methods agree on the sign. In r²SCAN, PBEsol and RPBE the interface binds the guest. They span 0.11 eV, or 16% of the largest."}, "cohesion": {"method": "The cell is parted between its two materials by 13 Å of vacuum, with a dipole correction, and relaxed. The change in the work of separation is the guest's energy on the faces less that in its lowest form at the interface (Rice and Wang's measure), so a positive one strengthens it and a negative one embrittles it. This is ideal brittle parting, with no plasticity, and it matters only as far as the guest gathers there. r²SCAN relaxed 3 of the potential's forms on the faces. The two materials stay joined at the cell's second interface.", "lab_check": "This sort missed its lab check, of the sign of a guest's effect on adhesion. With the guest in the lowest form that counted on either face, r²SCAN (in some cases r²SCAN+rVV10) had the right sign in 12 of 13 cases where it lowers a measured adhesion, and in 6 of 11 where it raises one (3 of 11 before we found values on oxides' faces unsound, and stopped counting them). With the guest kept on the wire's face those were 9 of 13 and 9 of 11. Most of the measurements are loose, and a bare face can be far more reactive than a real one.", "doubts": ["Some of these results are doubtful; see the notes after them."], "with_the_guest_on_the_face_of_the_wire": {"form": "in place of Rh, 0.3 Å beyond the outermost plane of the face of Rh", "r²SCAN": {"site_without_the_guest": {"neighbours": "9 Rh at a mean 2.68 Å"}, "guest_off_that_site_A": 0.34, "guest_to_neighbours_A": {"Rh": [2.76, 2.76, 2.76, 2.76, 2.76, 2.77, 2.92, 2.92, 2.92]}, "largest_move_of_the_host_A": 0.06, "guest_Bader_charge_e": 0.62, "change_in_work_function_eV": -0.05, "segregation_energy_eV": -1.43}, "change_in_work_of_separation_eV_per_guest": {"r²SCAN": -0.87, "PBEsol": -0.88, "RPBE": -0.75}, "at_this_coverage": {"r²SCAN": {"J_m2": -0.09, "percent_of_the_clean_work": -3.6}}, "agreement": "The methods agree on the sign. In r²SCAN, PBEsol and RPBE it lowers the work of separation of the interface. They span 0.13 eV, or 15% of the largest."}, "with_the_guest_on_the_face_of_the_other_material": {"form": "added, 1.2 Å beyond the outermost plane of the face of Si3N4", "r²SCAN": {"guest_to_neighbours_A": {"N": [2.46, 2.49], "Si": [2.69, 3.09]}, "largest_move_of_the_host_A": 0.43, "guest_Bader_charge_e": 0.84, "change_in_work_function_eV": -0.26, "segregation_energy_eV": 0.31}, "change_in_work_of_separation_eV_per_guest": {"r²SCAN": 0.87, "PBEsol": 0.87, "RPBE": 0.75}, "at_this_coverage": {"r²SCAN": {"J_m2": 0.09, "percent_of_the_clean_work": 3.6}}, "agreement": "The methods agree on the sign. In r²SCAN, PBEsol and RPBE it raises the work of this parting, which isn't the easiest. They span 0.12 eV, or 14% of the largest."}, "notes_on_the_results": {"doubts": ["In r²SCAN, on the faces, the cell without the guest is magnetic, which may be an artefact.", "So its faces are metastable, and the value of a guest that disturbs them is unsure by up to about 0.7 eV.", "The bare Si3N4 is rough and soft. "]}}, "structure": {"about": "The lowest form at the interface, relaxed in r²SCAN, in Å, from the guest outwards. The interface is normal to z.", "cell": [[13.437, 0.0, 0.0], [-6.718, 11.637, 0.0], [0.0, 0.0, 22.73]], "atoms": "Sn 0.00 0.00 0.00; Rh 1.26 2.23 0.17; Rh -2.56 -0.02 0.17; Rh 1.30 -2.21 0.16; Rh -0.01 -1.58 -2.23; Rh 1.37 0.79 -2.23; Rh -1.37 0.80 -2.23; Rh -1.45 2.40 0.16; Rh -1.36 -2.45 0.16; Rh 2.80 0.05 0.16; N 2.28 1.13 1.93; N -2.12 1.42 1.93; N -0.17 -2.54 1.93; N 0.00 0.00 3.20; Rh 2.68 -1.53 -2.09; Rh -2.67 -1.55 -2.09; Rh -0.01 3.09 -2.09; Si 1.73 0.22 3.32; Si -0.68 -1.61 3.32; Si -1.06 1.40 3.32; Si 2.84 -2.32 2.01; Si -3.43 -1.30 2.01; Si 0.59 3.62 2.01; N 2.39 -1.40 3.41; N -2.41 -1.37 3.41; N 0.02 2.78 3.41; Si 0.46 -4.16 1.96; Rh 1.35 -0.79 -4.35; Rh -1.37 -0.77 -4.35; Si 3.38 2.48 1.96; Si -3.84 1.69 1.96; Rh 0.01 1.57 -4.35; Rh 1.31 -3.85 -2.27; Rh -4.00 0.79 -2.27; Rh 2.68 3.07 -2.27; Rh -1.37 -3.87 -2.24; Rh 4.04 0.76 -2.23; Rh -2.68 3.12 -2.23; Rh -0.03 -4.70 -0.18; Rh 4.10 2.33 -0.18; Rh -4.06 2.39 -0.18; Rh -0.12 4.73 0.00; Rh 4.16 -2.27 0.00; Rh -4.05 -2.47 0.00; N 2.24 -4.02 2.02; N -4.60 0.07 2.02; N 2.36 3.95 2.02; Rh 2.64 -4.51 -0.07; Rh -5.23 -0.03 -0.07; Rh 2.58 4.54 -0.07; N -0.23 -2.46 4.79; N 2.25 1.04 4.79; N -2.02 1.43 4.79; Rh -0.01 -3.10 -4.44; Rh 2.70 1.55 -4.44; Rh -2.69 1.57 -4.44; Rh -2.71 -4.74 0.08; Rh 5.46 0.03 0.08; Rh -2.75 4.72 0.08; N -4.44 -2.66 2.03; N 4.53 -2.51 2.03; N -0.09 5.19 2.03; Rh 4.03 -3.84 -2.21; Rh -5.34 -1.57 -2.21; Rh 1.31 5.41 -2.21; Rh -4.03 -0.80 -4.38; Rh 2.71 -3.09 -4.38; Rh 4.03 -0.79 -4.38; Rh 1.32 3.90 -4.38; Rh -2.70 -3.09 -4.39; Rh -1.34 3.89 -4.38; N 0.00 -4.94 3.43; N 4.28 2.48 3.43; N -4.29 2.47 3.43; Rh -4.01 -3.93 -2.18; Rh 5.41 -1.51 -2.18; Rh -1.40 5.44 -2.17; Si 2.95 -2.26 4.82; Si -3.44 -1.42 4.82; Si 0.49 3.69 4.82; N 0.00 0.00 6.21; Si 0.50 -4.06 4.83; Si 3.27 2.47 4.83; Si -3.77 1.60 4.83; Si -0.71 -1.61 6.23; Si 1.75 0.20 6.23; Si -1.04 1.42 6.23; Rh 0.00 0.00 -6.49; N 2.25 -3.88 4.79; N -4.49 -0.01 4.79; N 2.23 3.89 4.79; Rh -5.42 3.13 -2.23; Si 3.34 -5.42 1.97; Si -6.37 -0.18 1.97; Si 3.03 5.61 1.97; N -4.42 4.85 1.93; N 2.47 -1.41 6.26; N -2.46 -1.43 6.26; N -0.01 2.85 6.26; Si 5.64 -2.49 3.31; Rh 5.35 -4.61 -0.05; Rh -6.69 0.80 -2.19; Rh -2.71 -0.04 -6.54; Rh 1.39 -2.32 -6.55; Rh 1.31 2.37 -6.55; Rh -6.69 2.34 0.11; Rh -1.34 -5.42 -4.40; Rh 5.37 1.55 -4.40; Rh -4.03 3.88 -4.40; Rh 1.35 -5.44 -4.41; Rh -5.39 1.56 -4.41; Rh 4.04 3.89 -4.41; Rh 2.71 0.00 -6.61; Rh -1.36 -2.34 -6.61; Rh -4.07 5.45 -2.19; Rh -5.40 4.68 0.11; Rh -1.36 2.35 -6.61; Rh 6.76 -2.33 -0.05; N 4.69 -2.46 4.81; N -4.48 -2.83 4.81; N -0.22 5.30 4.81; Si -4.98 4.05 3.36; N -7.03 1.41 1.93; N 6.63 -1.04 3.39; Rh 5.38 -3.09 -4.41; N 4.31 -5.36 3.39; Si 3.29 -5.31 4.81; Si -6.24 -0.19 4.81; Si 2.95 5.51 4.81; N -0.01 -4.90 6.27; N 4.25 2.45 6.27; N -4.24 2.47 6.27; Rh 0.01 -4.63 -6.57; Rh 4.01 2.33 -6.57; Rh 4.02 -5.43 -4.37; Rh -4.02 2.32 -6.58; Rh 6.73 -0.76 -4.37; N -0.24 -2.46 7.68; N 2.26 1.03 7.68; N -2.02 1.45 7.68; Rh 6.72 -3.88 -2.23; Rh 4.05 -2.34 -6.67; Rh -4.06 -2.32 -6.68; Rh 0.01 4.68 -6.67; N -4.47 4.91 4.80; N 6.72 -3.88 3.25; N -6.72 3.88 3.31; Rh -2.68 -4.65 -6.56; Rh 5.36 0.01 -6.56; Rh -2.69 4.65 -6.56; Si -7.44 2.29 3.36; Rh 2.71 -4.64 -6.56; Rh -5.38 -0.02 -6.56; Rh 2.67 4.68 -6.57; Si 2.95 -2.27 7.70; Si -3.44 -1.41 7.70; Si 0.49 3.69 7.70; N -6.95 1.42 4.80; Si 0.49 -4.07 7.72; Si 3.28 2.47 7.72; Si -3.77 1.62 7.72; Si 5.68 -2.46 6.24; Rh 0.03 -1.56 -8.65; Rh 1.34 0.81 -8.65; Rh -1.37 0.76 -8.65; Si 6.06 -5.50 3.31; Rh -6.72 5.39 -2.23; Rh -8.03 3.13 -2.24; N 2.24 -3.88 7.72; N -4.48 0.01 7.72; N 2.24 3.88 7.72; Si -4.97 4.07 6.25; Rh -6.72 3.88 -4.48; N 0.00 0.01 9.12; N 6.70 -1.03 6.26; N 4.26 -5.31 6.26; Si -0.72 -1.61 9.11; Si 1.75 0.19 9.11; Si -1.04 1.43 9.11; Rh 8.04 -4.69 -0.04; Rh -8.08 4.62 0.11; N 4.70 -2.43 7.68; N -4.46 -2.85 7.68; N -0.24 5.30 7.68; Rh 2.68 -1.57 -8.83; Rh -2.71 -1.53 -8.83; Rh 0.02 3.12 -8.83; N 2.47 -1.41 9.13; N -2.46 -1.42 9.13; N -0.01 2.85 9.13; Rh 1.41 -3.84 -8.70; Rh -4.04 0.71 -8.70; Rh 2.63 3.15 -8.70; Rh 6.72 -2.31 -6.57; Rh 5.36 -4.66 -6.57; Rh 6.70 -5.43 -4.41; Rh -5.34 4.64 -6.62; Rh 8.07 -3.11 -4.41; Rh -6.75 2.31 -6.62; Si 8.46 -3.63 3.31; Rh -1.23 -3.88 -9.00; Rh 3.98 0.88 -9.00; Rh -2.75 3.01 -9.00; Si 3.28 -5.29 7.71; Si -6.23 -0.19 7.71; Si 2.95 5.49 7.71; N 6.72 -3.87 6.23; Si -7.73 5.30 3.36; N -6.72 3.88 6.24; Si -7.43 2.27 6.25; N -4.46 4.92 7.69; Si 6.01 -5.48 6.24; Rh -3.95 -3.82 -8.75; Rh 5.29 -1.50 -8.75; Rh -1.34 5.34 -8.75; N -0.02 -4.91 9.17; N 4.27 2.44 9.17; N -4.25 2.48 9.17; N -8.70 5.39 1.94; N -6.95 1.41 7.69; Rh 4.05 -3.90 -8.96; Rh -5.40 -1.55 -8.96; Rh 1.36 5.46 -8.96; Rh -5.35 2.96 -8.71; N -0.20 -2.48 10.53; N 2.25 1.08 10.53; N -2.05 1.42 10.53; N 0.00 0.01 -10.90; Si -0.72 -1.62 -10.79; Si 1.77 0.20 -10.79; Si -1.05 1.44 -10.79; Si 5.69 -2.45 9.12; Rh -9.41 5.40 -2.19; N 9.21 -5.22 3.39; Rh -4.01 5.39 -8.88; Si 8.46 -3.68 6.24; Si -4.97 4.09 9.13; N 2.46 -1.34 -10.82; N -2.39 -1.45 -10.82; N -0.06 2.81 -10.82; Rh -6.77 0.78 -8.88; Si 2.92 -2.27 10.60; Si -3.44 -1.39 10.60; Si 0.51 3.68 10.60; Si -7.76 5.30 6.25; N -8.74 5.31 4.81; Rh 8.07 -4.65 -6.56; N 4.25 -5.29 9.16; N 6.72 -1.03 9.16; Si 0.46 -4.08 10.65; Si 3.31 2.45 10.65; Si -3.77 1.65 10.65; Rh -8.07 4.70 -6.62; N 2.21 -3.88 10.70; N -4.47 0.03 10.70; N 2.26 3.86 10.70; Rh 6.72 -3.87 -8.68; Rh 9.41 -5.44 -4.37; N -0.25 -4.87 -10.68; N 4.35 2.23 -10.68; N -4.10 2.66 -10.68; N 4.67 -2.45 10.53; N -4.47 -2.81 10.53; N -0.21 5.28 10.53; Si -7.42 2.27 9.13; N 6.72 -3.87 9.14; N -6.72 3.88 9.15; Si 6.00 -5.48 9.12; Rh -6.60 5.53 -8.71; Si 3.28 -5.25 10.63; Si -6.19 -0.20 10.63; Si 2.91 5.47 10.63; N 9.19 -5.28 6.26; Rh -8.20 3.16 -8.71; Si 5.63 -2.48 -10.77; N -4.49 5.00 10.53; Si -4.92 4.21 -10.72; N 4.31 -5.21 -10.68; N -6.87 1.39 10.53; N 6.77 -1.12 -10.68; N -8.74 5.32 7.69; Si 8.47 -3.69 9.12; Si -7.77 5.30 9.13; Si -7.33 2.16 -10.72; N 6.72 -3.87 -10.81; N -6.72 3.89 -10.81; Si 6.05 -5.51 -10.77; N 9.18 -5.30 9.16; Rh -9.38 5.48 -8.88; Si 8.47 -3.63 -10.77; Si -7.90 5.28 -10.72; N -8.80 5.26 10.53; N 9.08 -5.29 -10.68"}, "run_times": ["relaxations with the learned potential PET-MAD, which propose the guest's sites, 3 runs (108 to 293 atoms): 141 to 430 s each on 16 vCPUs (AMD EPYC).", "r²SCAN relaxation, 4 runs (108 to 109 atoms): 135 to 445 s each on 8 vCPUs (AMD EPYC, Intel Xeon).", "r²SCAN single point, with a search for lower electronic states, in the DFT code, 3 runs (108 to 293 atoms): 35 to 326 s each on one H200.", "r²SCAN single point, with a search for lower electronic states, in the DFT code (108 atoms): 384 s on 16 vCPUs (Intel Xeon).", "PBEsol stresses of the perfect crystal, for its lattice, in the DFT code (1 atoms): 6 s on 16 vCPUs (AMD EPYC).", "PBEsol single point, with a search for lower electronic states, in the DFT code (108 atoms): 341 s on 16 vCPUs (Intel Xeon).", "PBEsol single point, with a search for lower electronic states, in the DFT code, 4 runs (108 to 294 atoms): 25 to 88 s each on one H100.", "RPBE stresses of the perfect crystal, for its lattice, in the DFT code (1 atoms): 5 s on 16 vCPUs (AMD EPYC).", "RPBE single point, with a search for lower electronic states, in the DFT code (108 atoms): 359 s on 16 vCPUs (Intel Xeon).", "RPBE single point, with a search for lower electronic states, in the DFT code, 3 runs (108 to 293 atoms): 24 to 97 s each on one H200.", "r²SCAN relaxation, 10 runs (293 atoms): 298 to 927 s each on 16 vCPUs (AMD EPYC, Intel Xeon).", "r²SCAN single point, with a search for lower electronic states, in the DFT code, 7 runs (293 atoms): 1,778 to 7,017 s each on 32 vCPUs (AMD EPYC, Intel Xeon).", "PBEsol single point, with a search for lower electronic states, in the DFT code, 2 runs (293 atoms): 42 to 79 s each on one H200.", "RPBE single point, with a search for lower electronic states, in the DFT code, 3 runs (293 to 294 atoms): 53 to 98 s each on one H100.", "r²SCAN relaxation, 4 runs (293 to 294 atoms): 22 to 24 s each on one H100.", "r²SCAN single point, with a search for lower electronic states, in the DFT code, 2 runs (293 to 294 atoms): 300 to 422 s each on one H100."]}